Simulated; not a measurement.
{"formula": "Ca2PdAu3Al4", "space_group": "P-4m2", "property": "orbital make-up of the electronic states", "method": {"name": "r²SCAN, with Löwdin's projections of the states", "program": "our DFT code", "known_error": "In our tests on 61 crystals, our DFT code and VASP agreed within 0.05 eV on a centre and 1 point on a share nine times in ten, but another choice of orbitals often changes a share by 10 to 60% of itself, and typically moves a centre by 0.1 eV, or by 0.3 for an early metal's d and 0.7 for a metal's p."}, "notes": ["Our DFT code projects the states on free atoms' orbitals, made orthogonal by Löwdin's method, and our own script averages over energy, so counts and shares are approximate.", "A shell's centre is the mean energy of the middle 80% of its filled states, over all its element's atoms, and its marks are the means around their 10% and 90% points. Its count includes its share of the bonds, so a formally empty shell has one too.", "Energies are from the Fermi level, and states are counted down to −12 eV, or −17 for Al 3p. A shell may have gaps between its marks, so its centre is a mean and needn't be a level. Weight in a distant band can pull a mark far out, and the centre too.", "Densities of states are of both spins, and are converged to about 5%, except beside narrow peaks and in dips. Those at the Fermi level are averaged over about 0.1 eV, so beside a steep edge they take in its tail.", "The rest of the states lies in shells that aren't named, such as most elements' outer s, or in no orbital, as between the atoms. Most metals' empty p shells aren't projected on, so their neighbours' counts and shares take in part of that weight.", "The empty d shell of Ca is projected on for the shares, and not for the counts.", "The d shell of Ca is wide enough to take in part of the neighbours' states, so its weight at the Fermi level can be too high.", "These states are calculated without spin–orbit coupling, which would split Au 5d."], "values": {"filled_shells": {"Pd 4d": {"electrons_per_atom": 9.4, "centre_eV": -3.48, "lower_mark_eV": -5.0, "upper_mark_eV": -2.3}, "Au 5d": {"electrons_per_atom": 9.6, "centre_eV": -5.61, "lower_mark_eV": -6.5, "upper_mark_eV": -4.4}, "Al 3p": {"electrons_per_atom": 2.5, "centre_eV": -3.14, "lower_mark_eV": -6.9, "upper_mark_eV": -0.4}}, "states_at_the_fermi_level_per_eV_per_atom": 0.45, "mean_states_per_eV_per_atom_in_ranges_from_the_fermi_level": {"−1.5 to 0 eV": 0.41, "−0.3 to 0 eV": 0.45, "0 to 0.3 eV": 0.42, "0 to 1.5 eV": 0.36}, "shares_at_the_fermi_level_percent": {"Al 3p": 49, "Ca 3d": 22, "Au 5d": 7, "Pd 4d": 5, "the rest": 18}, "states_at_the_fermi_level_per_eV_per_atom_of_its_element": {"Ca 3d": 0.5, "Pd 4d": 0.21, "Au 5d": 0.098, "Al 3p": 0.55}}, "structure": {"cell": {"a": 4.341, "c": 10.486}, "sites": [["Ca", "2g", 0, 0.5, 0.248], ["Pd", "1a", 0, 0, 0], ["Au", "1b", 0.5, 0.5, 0], ["Au", "2g", 0, 0.5, 0.6363], ["Al", "1c", 0.5, 0.5, 0.5], ["Al", "1d", 0, 0, 0.5], ["Al", "2g", 0, 0.5, 0.8768]], "relaxed_in": "r²SCAN", "starting_structure": "a calculated one from the Alexandria database"}, "ground_state": {"method": "r²SCAN", "program": "our DFT code", "energy_above_hull_meV_per_atom": 34, "magnetic_order": "none"}, "notes_on_the_results": {"notes": ["Within 1.5 eV of the Fermi level the density of states, per eV and atom and averaged over about 0.1 eV, is highest (0.47) at −0.30 eV. Within 1.5 eV of the Fermi level it is lowest (0.27) at +1.40 eV."]}, "run_times": {"this_property": ["Our DFT code, r²SCAN single point with density of states, 2 runs (10 atoms, 256 k-points, 1,575-point k-mesh for the density of states): 25 to 26 s each on 16 vCPUs (AMD EPYC).", "Of these, the runs added for the analysis of the shells (methods run: r²SCAN) used 6.9 vCPU-minutes.", "Of these, the runs added for the analysis of the Fermi level (methods run: r²SCAN) used 6.7 vCPU-minutes.", "A calculation may also rest on runs that weren't added for it."]}}